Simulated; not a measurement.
{"formula": "FeSeCl7", "space_group": "P1", "property": "band gap", "method": {"name": "HSE06, without phonons or spin–orbit coupling", "program": "dft", "known_error": "In our tests on 44 magnetic insulators of 3d metals, HSE06 missed the measured gap, mostly an edge of absorption, by 0.7 eV on average, and was usually too wide."}, "notes": ["The least direct gap is taken within one spin.", "HSE06's band edges were sought on its k-mesh, at points where the ground state's bands lie at or near their edges, and where its own levels pointed to a narrower gap. So a place that symmetry doesn't fix is usually taken from those bands, and is only rough.", "Excitations within a partly filled d shell can absorb light far below this gap.", "Coordinates of k are in the reciprocal axes of the conventional cell.", "The remaining notes are on the crystal's structure and ground state.", "r²SCAN+U+rVV10 can choose the wrong magnetic order, or give one to a crystal that really has none."], "values": {"band_gap_eV": 3.44, "gap_type": "indirect", "valence_top_at": "near k = (0.13, 0.31, −0.13)", "conduction_bottom_at": "zone-boundary point k = (0, 0, 0.5)", "least_direct_gap_eV": 3.48, "least_direct_gap_at": "near k = (0.1, 0.14, −0.23)", "sizes_of_the_largest_moments_within_atomic_spheres_μB": {"Fe": 3.91, "Cl": 0.18}}, "structure": {"cell": {"a": 6.281, "b": 8.143, "c": 9.666, "alpha": 85.2, "beta": 77.48, "gamma": 82.95}, "sites": [["Fe", "1a", 0, 0, 0], ["Fe", "1a", 0.2652, 0.4294, 0.4361], ["Se", "1a", 0.4577, 0.3916, 0.9554], ["Se", "1a", 0.6829, 0.8264, 0.4289], ["Cl", "1a", 0.0482, 0.6444, 0.5339], ["Cl", "1a", 0.1801, 0.3632, 0.2381], ["Cl", "1a", 0.1723, 0.5025, 0.8758], ["Cl", "1a", 0.222, 0.2193, 0.5894], ["Cl", "1a", 0.3467, 0.0579, 0.9491], ["Cl", "1a", 0.4285, 0.9244, 0.3152], ["Cl", "1a", 0.4841, 0.8082, 0.6411], ["Cl", "1a", 0.5687, 0.6193, 0.0018], ["Cl", "1a", 0.6104, 0.4901, 0.3883], ["Cl", "1a", 0.6817, 0.3559, 0.7534], ["Cl", "1a", 0.7822, 0.2159, 0.0941], ["Cl", "1a", 0.817, 0.0538, 0.4492], ["Cl", "1a", 0.9125, 0.9182, 0.8147], ["Cl", "1a", 0.9881, 0.7884, 0.1631]], "relaxed_in": "r²SCAN+U+rVV10 (U = 2.5 eV on Fe)", "starting_structure": "a measured one from the Crystallography Open Database"}, "ground_state": {"method": "r²SCAN+U+rVV10", "program": "dft", "energy_above_hull_meV_per_atom": 19, "band_gap_eV": 2.62, "magnetic_order": "ferrimagnetic"}, "notes_on_the_results": {"notes": ["Both edges belong to the spin of the negative moments.", "The remaining notes are on the crystal's structure and ground state.", "Its opposed Fe moments are equal, as in an antiferromagnet, and it counts as ferrimagnetic only because no symmetry relates their sites."]}, "run_times": {"this_property": ["HSE06 single point with band energies (18 atoms, 18 k-points, bands at 9 k-points, spin-polarised): 85 s on 16 vCPUs (AMD EPYC)."]}}